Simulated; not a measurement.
{"formula": "CuInMo2O8", "space_group": "C2/c", "property": "infrared spectrum", "method": {"name": "r²SCAN, from the harmonic vibrations at Γ and the Born charges", "program": "dft", "known_error": "In our tests of r²SCAN on 200 measured infrared and Raman lines of 41 crystals, half of the frequencies were within 1.6% and nine in ten within 7%, soft ones worst, but no intensity was compared with a measurement."}, "notes": ["By symmetry, the optical modes are 17Ag + 19Bg, seen in Raman spectra alone; and 16Au + 17Bu, seen in infrared spectra alone.", "Only a few kinds of bond are examined in naming a mode's motion, so it may also stretch others.", "The lines are at their harmonic, transverse frequencies. Stability away from Γ wasn't calculated. Intensities are areas, averaged over directions and for a mole of the formula as it's written. A relative one has the largest as 100, and is null where symmetry forbids the line. Brackets give the direction of the field that is absorbed. Only the main shares of the kinetic energy are given.", "The remaining notes are on the crystal's structure and ground state.", "r²SCAN puts Cu's and Ag's filled d levels too high, so such a compound's gap is typically 0.8 to 1.5 eV too narrow, and can close."], "caution": "Some of these results are doubtful; see the notes after them.", "values": {"infrared_active_lines": 33, "strongest_line_cm-1": 732, "its_intensity_km_per_mol": 3299, "total_intensity_km_per_mol": 14408, "highest_polar_longitudinal_frequency_cm-1": 826, "lines": [{"frequency_cm-1": 71, "symmetry": "Ag", "relative_intensity": null, "raman_active": true, "kinetic_energy": "In 39%, Cu 33%, Mo 19%"}, {"frequency_cm-1": 86, "symmetry": "Bg", "relative_intensity": null, "raman_active": true, "kinetic_energy": "Mo 55%, In 29%"}, {"frequency_cm-1": 97, "symmetry": "Bg", "relative_intensity": null, "raman_active": true, "kinetic_energy": "Mo 36%, Cu 34%, In 17%"}, {"frequency_cm-1": 112, "symmetry": "Ag", "relative_intensity": null, "raman_active": true, "kinetic_energy": "Cu 36%, Mo 35%, O 19%"}, {"frequency_cm-1": 118, "symmetry": "Au (∥ b)", "relative_intensity": 0, "raman_active": false, "kinetic_energy": "Cu 85%"}, {"frequency_cm-1": 119, "symmetry": "Bg", "relative_intensity": null, "raman_active": true, "kinetic_energy": "In 50%, Cu 33%"}, {"frequency_cm-1": 122, "symmetry": "Ag", "relative_intensity": null, "raman_active": true, "kinetic_energy": "Mo 38%, O 22%, Cu 20%"}, {"frequency_cm-1": 133, "symmetry": "Bu (⊥ b)", "relative_intensity": 4, "raman_active": false, "kinetic_energy": "Cu 64%, O 21%"}, {"frequency_cm-1": 135, "symmetry": "Au (∥ b)", "relative_intensity": 0, "raman_active": false, "kinetic_energy": "Mo 67%, O 18%, In 15%"}, {"frequency_cm-1": 139, "symmetry": "Bg", "relative_intensity": null, "raman_active": true, "kinetic_energy": "Cu 75%"}, {"frequency_cm-1": 139, "symmetry": "Bu (⊥ b)", "relative_intensity": 6, "raman_active": false, "kinetic_energy": "In 46%, O 32%"}, {"frequency_cm-1": 161, "symmetry": "Bu (⊥ b)", "relative_intensity": 0, "raman_active": false, "kinetic_energy": "Cu 59%, In 18%, Mo 17%"}, {"frequency_cm-1": 168, "symmetry": "Au (∥ b)", "relative_intensity": 5, "raman_active": false, "kinetic_energy": "In 52%, Mo 29%, O 19%"}, {"frequency_cm-1": 170, "symmetry": "Bu (⊥ b)", "relative_intensity": 5, "raman_active": false, "kinetic_energy": "Mo 28%, Cu 26%, O 25%"}, {"frequency_cm-1": 171, "symmetry": "Bg", "relative_intensity": null, "raman_active": true, "kinetic_energy": "Cu 34%, Mo 32%, O 17%"}, {"frequency_cm-1": 173, "symmetry": "Ag", "relative_intensity": null, "raman_active": true, "kinetic_energy": "Mo 57%, O 30%"}, {"frequency_cm-1": 181, "symmetry": "Bg", "relative_intensity": null, "raman_active": true, "kinetic_energy": "O 79%"}, {"frequency_cm-1": 194, "symmetry": "Au (∥ b)", "relative_intensity": 0, "raman_active": false, "kinetic_energy": "O 81%, Mo 19%"}, {"frequency_cm-1": 196, "symmetry": "Bg", "relative_intensity": null, "raman_active": true, "kinetic_energy": "In 48%, Mo 25%, O 18%"}, {"frequency_cm-1": 204, "symmetry": "Bu (⊥ b)", "relative_intensity": 4, "raman_active": false, "kinetic_energy": "O 67%, In 17%"}, {"frequency_cm-1": 218, "symmetry": "Ag", "relative_intensity": null, "raman_active": true, "kinetic_energy": "Mo 45%, O 36%, In 17%"}, {"frequency_cm-1": 221, "symmetry": "Bu (⊥ b)", "relative_intensity": 14, "raman_active": false, "kinetic_energy": "O 49%, Mo 39%"}, {"frequency_cm-1": 245, "symmetry": "Ag", "relative_intensity": null, "raman_active": true, "kinetic_energy": "O 82%, Mo 18%"}, {"frequency_cm-1": 249, "symmetry": "Bg", "relative_intensity": null, "raman_active": true, "kinetic_energy": "O 87%"}, {"frequency_cm-1": 250, "symmetry": "Au (∥ b)", "relative_intensity": 0, "raman_active": false, "kinetic_energy": "O 90%"}, {"frequency_cm-1": 256, "symmetry": "Bu (⊥ b)", "relative_intensity": 11, "raman_active": false, "kinetic_energy": "O 77%, Mo 20%"}, {"frequency_cm-1": 262, "symmetry": "Au (∥ b)", "relative_intensity": 4, "raman_active": false, "kinetic_energy": "O 75%, Mo 23%"}, {"frequency_cm-1": 275, "symmetry": "Bu (⊥ b)", "relative_intensity": 23, "raman_active": false, "kinetic_energy": "O 72%, Mo 25%"}, {"frequency_cm-1": 276, "symmetry": "Ag", "relative_intensity": null, "raman_active": true, "kinetic_energy": "O 84%, Mo 16%"}, {"frequency_cm-1": 297, "symmetry": "Bg", "relative_intensity": null, "raman_active": true, "kinetic_energy": "O 97%"}, {"frequency_cm-1": 298, "symmetry": "Au (∥ b)", "relative_intensity": 2, "raman_active": false, "kinetic_energy": "O 81%, Mo 19%"}, {"frequency_cm-1": 305, "symmetry": "Bu (⊥ b)", "relative_intensity": 12, "raman_active": false, "kinetic_energy": "O 72%, In 16%"}, {"frequency_cm-1": 307, "symmetry": "Bg", "relative_intensity": null, "raman_active": true, "kinetic_energy": "Mo 53%, O 31%"}, {"frequency_cm-1": 314, "symmetry": "Ag", "relative_intensity": null, "raman_active": true, "kinetic_energy": "O 86%"}, {"frequency_cm-1": 323, "symmetry": "Bu (⊥ b)", "relative_intensity": 0, "raman_active": false, "kinetic_energy": "O 93%"}, {"frequency_cm-1": 342, "symmetry": "Au (∥ b)", "relative_intensity": 2, "raman_active": false, "kinetic_energy": "O 71%, Mo 29%"}, {"frequency_cm-1": 347, "symmetry": "Ag", "relative_intensity": null, "raman_active": true, "kinetic_energy": "O 99%"}, {"frequency_cm-1": 349, "symmetry": "Bg", "relative_intensity": null, "raman_active": true, "kinetic_energy": "O 96%"}, {"frequency_cm-1": 358, "symmetry": "Au (∥ b)", "relative_intensity": 8, "raman_active": false, "kinetic_energy": "O 82%, Mo 18%"}, {"frequency_cm-1": 373, "symmetry": "Ag", "relative_intensity": null, "raman_active": true, "kinetic_energy": "O 93%"}, {"frequency_cm-1": 388, "symmetry": "Ag", "relative_intensity": null, "raman_active": true, "kinetic_energy": "O 96%"}, {"frequency_cm-1": 390, "symmetry": "Bg", "relative_intensity": null, "raman_active": true, "kinetic_energy": "O 88%"}, {"frequency_cm-1": 413, "symmetry": "Bu (⊥ b)", "relative_intensity": 0, "raman_active": false, "kinetic_energy": "O 91%"}, {"frequency_cm-1": 419, "symmetry": "Bg", "relative_intensity": null, "raman_active": true, "kinetic_energy": "O 95%"}, {"frequency_cm-1": 423, "symmetry": "Au (∥ b)", "relative_intensity": 11, "raman_active": false, "kinetic_energy": "O 94%"}, {"frequency_cm-1": 439, "symmetry": "Ag", "relative_intensity": null, "raman_active": true, "kinetic_energy": "O 96%"}, {"frequency_cm-1": 440, "symmetry": "Bu (⊥ b)", "relative_intensity": 4, "raman_active": false, "kinetic_energy": "O 96%"}, {"frequency_cm-1": 464, "symmetry": "Bg", "relative_intensity": null, "raman_active": true, "kinetic_energy": "O 91%", "motion": "stretches Mo–O"}, {"frequency_cm-1": 468, "symmetry": "Au (∥ b)", "relative_intensity": 2, "raman_active": false, "kinetic_energy": "O 96%", "motion": "stretches Mo–O"}, {"frequency_cm-1": 496, "symmetry": "Au (∥ b)", "relative_intensity": 16, "raman_active": false, "kinetic_energy": "O 93%"}, {"frequency_cm-1": 496, "symmetry": "Bg", "relative_intensity": null, "raman_active": true, "kinetic_energy": "O 89%"}, {"frequency_cm-1": 511, "symmetry": "Bu (⊥ b)", "relative_intensity": 35, "raman_active": false, "kinetic_energy": "O 92%", "motion": "stretches Mo–O"}, {"frequency_cm-1": 513, "symmetry": "Ag", "relative_intensity": null, "raman_active": true, "kinetic_energy": "O 98%"}, {"frequency_cm-1": 564, "symmetry": "Bu (⊥ b)", "relative_intensity": 86, "raman_active": false, "kinetic_energy": "O 90%", "motion": "stretches Mo–O"}, {"frequency_cm-1": 598, "symmetry": "Ag", "relative_intensity": null, "raman_active": true, "kinetic_energy": "O 89%", "motion": "stretches Mo–O"}, {"frequency_cm-1": 623, "symmetry": "Au (∥ b)", "relative_intensity": 45, "raman_active": false, "kinetic_energy": "O 91%", "motion": "stretches Mo–O"}, {"frequency_cm-1": 644, "symmetry": "Bg", "relative_intensity": null, "raman_active": true, "kinetic_energy": "O 94%", "motion": "stretches Mo–O"}, {"frequency_cm-1": 647, "symmetry": "Bg", "relative_intensity": null, "raman_active": true, "kinetic_energy": "O 89%", "motion": "stretches Mo–O"}, {"frequency_cm-1": 654, "symmetry": "Bu (⊥ b)", "relative_intensity": 13, "raman_active": false, "kinetic_energy": "O 94%", "motion": "stretches Mo–O"}, {"frequency_cm-1": 665, "symmetry": "Au (∥ b)", "relative_intensity": 10, "raman_active": false, "kinetic_energy": "O 93%", "motion": "stretches Mo–O"}, {"frequency_cm-1": 684, "symmetry": "Ag", "relative_intensity": null, "raman_active": true, "kinetic_energy": "O 93%", "motion": "stretches Mo–O"}, {"frequency_cm-1": 731, "symmetry": "Ag", "relative_intensity": null, "raman_active": true, "kinetic_energy": "O 77%, Mo 22%", "motion": "stretches Mo–O"}, {"frequency_cm-1": 732, "symmetry": "Bu (⊥ b)", "relative_intensity": 100, "raman_active": false, "kinetic_energy": "O 80%, Mo 20%", "motion": "stretches Mo–O"}, {"frequency_cm-1": 746, "symmetry": "Bg", "relative_intensity": null, "raman_active": true, "kinetic_energy": "O 84%, Mo 16%", "motion": "stretches Mo–O"}, {"frequency_cm-1": 781, "symmetry": "Bg", "relative_intensity": null, "raman_active": true, "kinetic_energy": "O 97%", "motion": "stretches Mo–O"}, {"frequency_cm-1": 782, "symmetry": "Bu (⊥ b)", "relative_intensity": 9, "raman_active": false, "kinetic_energy": "O 93%", "motion": "stretches Mo–O"}, {"frequency_cm-1": 782, "symmetry": "Au (∥ b)", "relative_intensity": 4, "raman_active": false, "kinetic_energy": "O 98%", "motion": "stretches Mo–O"}, {"frequency_cm-1": 826, "symmetry": "Au (∥ b)", "relative_intensity": 0, "raman_active": false, "kinetic_energy": "O 88%", "motion": "stretches Mo–O"}, {"frequency_cm-1": 837, "symmetry": "Ag", "relative_intensity": null, "raman_active": true, "kinetic_energy": "O 93%", "motion": "stretches Mo–O"}]}, "structure": {"cell": {"a": 9.552, "b": 11.612, "c": 4.94, "beta": 91.05}, "sites": [["Cu", "4e", 0, 0.1559, 0.25], ["In", "4e", 0, 0.6571, 0.25], ["Mo", "8f", 0.2398, 0.0915, 0.7515], ["O", "8f", 0.1175, 0.1883, 0.5927], ["O", "8f", 0.1299, 0.3152, 0.1018], ["O", "8f", 0.1456, 0.4489, 0.5556], ["O", "8f", 0.1397, 0.0518, 0.0567]], "relaxed_in": "r²SCAN", "starting_structure": "a measured one from the Crystallography Open Database"}, "ground_state": {"method": "r²SCAN", "program": "dft", "energy_above_hull_meV_per_atom": 0, "magnetic_order": "none"}, "notes_on_the_results": {"notes": ["The second strongest line, at 564 cm⁻¹, is 86% as strong as the strongest, so a small error could make them change places.", "The Born charges, as means over directions and each element's atoms, are 0.62 for Cu, 4.49 for In, 6.50 for Mo and −2.26 for O. A line's dipole needn't follow from the mean Born charges, since their principal values run from −0.05 to 1.06 for Cu, from 3.83 to 5.75 for In, from 4.74 to 8.01 for Mo and from −5.09 to −0.73 for O."]}, "run_times": {"this_property": ["r²SCAN DFPT Γ-point phonons, permittivity and Born charges with their ground state (24 atoms, 144 k-points, further k-points of its own for the field's response): 3.6 min on 16 vCPUs (AMD EPYC)."]}}